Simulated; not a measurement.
{"material": "amorphous SiO₂/largely crystalline HfO₂ with an oxide layer of 75% La and 25% Sn", "family": "dipole layers between amorphous silica and largely crystalline hafnia", "design": {"dopant": "Sn", "codopant": "La", "share": 75}, "added_cations_1e14_per_cm2": {"La": 5.44, "Sn": 1.81}, "method": "Learned potentials made this structure. NEP89 quenched the two films, and PET-MAD relaxed them, and then, with every mass set to 25 u, melted the middle of the stack at 5000 K, held it at 3200 K for 4.5 ps, cooled it to 1400 K in 9 ps and then to 100 K, and relaxed it. r²SCAN at 500 eV (PAW, Γ point, dipole correction) then relaxed it for up to 12 steps, towards 0.12 eV/Å. Atoms tagged 0 stayed where the potentials put them, and those tagged 2 moved as one body. The undoped stacks' and crystalline oxides' values were calculated beforehand in the DFT code, with the same PAW files. A threshold shift is the vacuum step of a blank, which is the same stack with a layer of HfO₂, less this stack's.", "check_against_measurements": "This method missed its check: for six elements, differences between mean shifts were 0.32 V off, where 0.25 was allowed and predicting no change gives 0.44. That supports a large change's direction, and not its size. The other quantities are unchecked. No measured shift was compared for Sn.", "limits": "There is no silicon channel, gate metal or fixed charge, and the layer was put at the interface by hand. The potentials have no explicit long-range electrostatics. PET-MAD's energies favour large dipoles more than r²SCAN's do, so it probably exaggerates differences between layers. The slab's free faces can set its gap. The melt's height is fixed by an assumed volume for each oxide, which the added thickness mostly repeats.", "note": "This is one small glass. Its step scatters from glass to glass by 0.6 to 1.2 V, depending on the layer, so only the mean of many is a prediction. A state's shares are as the DFT code divides it among the atoms, and another division would give other shares.", "zero_of_the_shifts": "The blank only adds HfO₂ to HfO₂, which should shift nothing, yet its vacuum step lies 0.26 ± 0.05 V from that of the stack with no layer, for an unknown cause. So the zero of these shifts is unsure by about that much, and those from the blank were mostly more negative than the measured ones.", "threshold_shift_of_all_cells_V": {"mean": -0.511, "standard_error": 0.065, "cells": 123, "mean_from_the_stack_with_no_layer": -0.237}, "r2SCAN": {"vacuum_step_hafnia_less_silica_eV": -0.504, "slab_gap_eV": 3.455, "highest_filled_state_shares": {"Si": 0.0, "O": 0.95, "Hf": 0.05, "La": 0.0, "Sn": 0.0}, "lowest_empty_state_shares": {"Si": 0.1, "O": 0.59, "Hf": 0.03, "La": 0.05, "Sn": 0.23}, "threshold_shift_V": -1.413, "largest_force_left_eV_per_angstrom": 0.079, "dopants": {"La": {"effective_coordination_number": 5.28, "oxygen_bond_angstrom": 2.413, "share_of_its_oxygens_on_Si": 0.29, "share_of_its_oxygens_on_Hf": 0.82}, "Sn": {"effective_coordination_number": 4.86, "oxygen_bond_angstrom": 2.013, "share_of_its_oxygens_on_Si": 0.5, "share_of_its_oxygens_on_Hf": 0.4}}, "Si_O_Si_bridges": 40, "oxygens_on_one_Si": 16, "O_O_bonds": 0}, "structure_from_the_learned_potentials": {"cell_angstrom": [10.5, 10.5, 29.0], "elements": "Si Si O O Si O Si O O O O O Si O O O Si O O O O Si O O Si O O O O O Si O O O O O O Si O O Si O O O Si O O O O O O Si O Si O O O Si O Si Si O Si Si Si Si Si O Si O Si O O O O Hf O Hf O O Hf O O Hf Hf Hf O Hf Hf O Hf O O O O O O O O Hf Hf O O O Hf Hf O Hf O O O O O Hf O O Hf Hf O O O Hf O O O O O Hf O O O Hf Hf O O O O Hf Hf Hf O O O O La O O O O La O O La O Sn La O O O La O O La Sn O", "tags": "111011001010100101001111001110011000111011100111001000000111101000000110222122221111121121111222212122212212221121122211112111211122212211212121111111111111111111111", "positions_angstrom": [[6.615, 7.76, 17.943], [0.822, 4.463, 11.396], [9.647, 7.618, 9.885], [8.092, 8.083, 7.661], [0.248, 2.948, 8.969], [4.301, 4.912, 11.972], [3.524, 4.917, 7.686], [3.116, 3.634, 6.742], [1.199, 9.377, 9.427], [4.098, 6.416, 5.195], [4.624, 2.514, 11.285], [0.769, 2.7, 5.766], [10.316, 9.045, 10.258], [2.774, 8.664, 6.165], [2.64, 6.227, 7.328], [7.637, 1.732, 9.627], [5.498, 5.743, 5.827], [0.572, 4.321, 9.757], [1.29, 6.825, 5.239], [4.812, 10.078, 5.759], [3.57, 8.365, 10.04], [4.552, 4.094, 10.575], [3.932, 6.119, 14.73], [3.049, 0.478, 10.531], [6.309, 0.128, 5.953], [5.06, 5.32, 7.334], [4.64, 7.837, 12.303], [1.636, 3.205, 11.966], [3.56, 4.435, 9.298], [6.863, 2.955, 7.396], [2.055, 2.389, 6.722], [5.106, 1.702, 9.086], [7.82, 5.97, 11.263], [10.346, 6.828, 7.58], [1.585, 2.335, 8.28], [8.13, 5.674, 8.674], [9.465, 4.148, 15.74], [8.871, 1.055, 10.387], [5.411, 10.074, 10.825], [6.619, 6.899, 5.771], [8.593, 5.351, 12.528], [10.235, 1.903, 10.106], [6.051, 7.338, 10.019], [3.594, 10.123, 8.194], [2.75, 7.057, 5.934], [6.471, 6.211, 17.501], [6.02, 4.567, 10.009], [8.618, 9.304, 14.077], [6.418, 1.572, 5.194], [9.166, 7.465, 5.339], [8.686, 1.033, 11.961], [3.431, 10.082, 6.588], [10.021, 4.987, 5.828], [7.791, 7.989, 6.054], [2.642, 0.963, 6.224], [6.151, 4.342, 5.22], [6.517, 0.387, 7.538], [3.244, 5.283, 16.021], [0.146, 9.219, 11.833], [2.774, 9.674, 9.518], [4.613, 1.032, 10.479], [9.66, 3.036, 7.749], [6.952, 5.902, 9.929], [9.029, 7.041, 8.5], [10.364, 6.546, 5.969], [6.956, 3.012, 5.763], [6.589, 1.735, 8.424], [8.534, 3.008, 5.367], [9.867, 3.431, 6.174], [9.808, 4.405, 12.035], [5.017, 8.389, 10.814], [7.341, 9.453, 5.5], [6.204, 7.449, 23.8], [8.596, 9.198, 21.793], [3.396, 0.448, 23.748], [2.888, 1.977, 16.292], [5.874, 2.199, 21.989], [10.013, 0.445, 22.278], [6.203, 0.449, 23.8], [3.346, 9.2, 21.791], [8.781, 5.764, 19.635], [10.031, 7.493, 15.657], [10.078, 9.035, 17.988], [0.622, 2.315, 19.262], [9.759, 2.371, 16.175], [7.347, 9.198, 23.378], [6.38, 3.91, 16.131], [8.025, 2.275, 19.694], [4.762, 7.449, 22.274], [9.837, 7.462, 20.252], [0.766, 7.064, 17.416], [9.882, 1.76, 14.223], [6.372, 1.416, 14.131], [5.874, 5.698, 21.988], [3.346, 2.2, 21.791], [0.954, 0.445, 23.804], [3.346, 5.702, 21.791], [0.553, 9.714, 14.89], [8.644, 3.95, 23.752], [5.762, 4.198, 17.982], [2.099, 5.696, 23.378], [6.203, 3.95, 23.802], [0.624, 9.197, 21.99], [2.076, 3.674, 19.584], [7.348, 5.698, 23.379], [2.099, 2.196, 23.378], [9.285, 2.304, 18.174], [7.348, 2.198, 23.379], [0.954, 3.947, 23.806], [3.394, 3.948, 23.746], [9.798, 3.847, 20.168], [7.602, 0.195, 19.216], [8.595, 2.2, 21.794], [10.45, 8.175, 13.619], [2.132, 1.011, 19.252], [3.395, 7.449, 23.75], [10.011, 7.446, 22.279], [4.762, 3.95, 22.274], [3.394, 3.754, 15.406], [9.579, 5.966, 17.871], [1.732, 5.755, 16.262], [3.218, 5.602, 19.67], [0.623, 5.696, 21.992], [7.366, 4.357, 19.337], [4.359, 7.201, 20.107], [1.576, 5.858, 11.747], [0.623, 2.197, 21.993], [3.729, 2.193, 19.652], [4.656, 4.056, 20.061], [9.967, 0.655, 20.171], [0.955, 7.446, 23.803], [2.1, 9.195, 23.377], [10.011, 3.946, 22.279], [9.17, 10.09, 9.79], [8.644, 7.449, 23.753], [8.645, 0.447, 23.751], [4.631, 0.479, 20.12], [8.961, 9.289, 19.676], [4.763, 0.45, 22.275], [9.335, 9.347, 16.156], [5.874, 9.199, 21.988], [6.336, 2.296, 18.65], [8.595, 5.7, 21.793], [3.867, 0.284, 16.72], [2.948, 9.238, 15.213], [3.942, 5.347, 17.546], [1.775, 6.802, 19.124], [2.607, 1.14, 14.477], [1.063, 2.236, 17.08], [3.263, 9.123, 19.232], [5.339, 8.74, 17.983], [1.939, 7.781, 13.583], [6.16, 0.434, 17.331], [8.406, 0.716, 16.081], [3.203, 6.445, 12.783], [1.077, 1.225, 12.74], [7.504, 4.654, 13.505], [9.235, 6.58, 13.362], [2.161, 8.525, 17.105], [8.152, 5.843, 15.701], [7.544, 8.511, 16.761], [7.552, 7.693, 19.289], [5.523, 3.526, 13.997], [8.163, 0.725, 13.859], [4.14, 2.702, 17.725]]}, "structure_after_r2SCAN": {"cell_angstrom": [10.5, 10.5, 29.0], "elements": "Si Si O O Si O Si O O O O O Si O O O Si O O O O Si O O Si O O O O O Si O O O O O O Si O O Si O O O Si O O O O O O Si O Si O O O Si O Si Si O Si Si Si Si Si O Si O Si O O O O Hf O Hf O O Hf O O Hf Hf Hf O Hf Hf O Hf O O O O O O O O Hf Hf O O O Hf Hf O Hf O O O O O Hf O O Hf Hf O O O Hf O O O O O Hf O O O Hf Hf O O O O Hf Hf Hf O O O O La O O O O La O O La O Sn La O O O La O O La Sn O", "tags": "111011001010100101001111001110011000111011100111001000000111101000000110222122221111121121111222212122212212221121122211112111211122212211212121111111111111111111111", "positions_angstrom": [[7.01, 7.928, 17.789], [0.965, 4.568, 11.256], [9.651, 7.684, 9.856], [8.092, 8.083, 7.661], [0.262, 2.988, 8.96], [4.406, 4.908, 11.948], [3.524, 4.917, 7.686], [3.116, 3.634, 6.742], [1.232, 9.356, 9.277], [4.098, 6.416, 5.195], [4.675, 2.496, 11.25], [0.769, 2.7, 5.766], [10.355, 9.118, 10.141], [2.774, 8.664, 6.165], [2.64, 6.227, 7.328], [7.644, 1.779, 9.598], [5.498, 5.743, 5.827], [0.654, 4.404, 9.624], [1.29, 6.825, 5.239], [4.812, 10.078, 5.759], [3.589, 8.357, 10.042], [4.592, 4.079, 10.553], [4.146, 6.295, 14.603], [3.064, 0.461, 10.517], [6.309, 0.128, 5.953], [5.06, 5.32, 7.334], [4.804, 7.87, 12.234], [1.77, 3.288, 11.783], [3.588, 4.436, 9.29], [6.863, 2.955, 7.396], [2.055, 2.389, 6.722], [5.085, 1.719, 9.031], [7.826, 6.067, 11.221], [10.346, 6.828, 7.58], [1.585, 2.335, 8.28], [8.13, 5.674, 8.674], [9.893, 4.34, 15.484], [8.884, 1.096, 10.344], [5.445, 10.09, 10.728], [6.619, 6.899, 5.771], [8.756, 5.493, 12.404], [10.225, 2.008, 10.144], [6.056, 7.34, 9.9], [3.594, 10.123, 8.194], [2.75, 7.057, 5.934], [6.843, 6.374, 17.369], [6.062, 4.55, 9.988], [8.862, 9.388, 13.984], [6.418, 1.572, 5.194], [9.166, 7.465, 5.339], [8.52, 0.976, 11.867], [3.431, 10.082, 6.588], [10.021, 4.987, 5.828], [7.791, 7.989, 6.054], [2.642, 0.963, 6.224], [6.151, 4.342, 5.22], [6.517, 0.387, 7.538], [3.556, 5.39, 15.874], [0.27, 9.37, 11.68], [2.788, 9.651, 9.503], [4.627, 1.035, 10.43], [9.66, 3.036, 7.749], [6.955, 5.907, 9.9], [9.029, 7.041, 8.5], [10.364, 6.546, 5.969], [6.956, 3.012, 5.763], [6.589, 1.735, 8.424], [8.534, 3.008, 5.367], [9.867, 3.431, 6.174], [9.949, 4.561, 11.865], [5.084, 8.408, 10.733], [7.341, 9.453, 5.5], [6.657, 7.63, 23.559], [9.05, 9.378, 21.552], [3.85, 0.629, 23.507], [3.26, 2.065, 16.105], [6.328, 2.379, 21.748], [10.466, 0.626, 22.037], [6.657, 0.63, 23.56], [3.8, 9.38, 21.55], [9.175, 5.937, 19.427], [10.415, 7.652, 15.464], [10.519, 9.2, 17.786], [1.034, 2.504, 18.994], [10.12, 2.567, 15.943], [7.801, 9.378, 23.137], [6.776, 4.057, 15.97], [8.456, 2.433, 19.477], [5.215, 7.629, 22.033], [10.278, 7.63, 20.006], [1.144, 7.199, 17.234], [10.057, 1.937, 13.964], [6.586, 1.424, 14.246], [6.328, 5.878, 21.747], [3.799, 2.38, 21.55], [1.408, 0.626, 23.563], [3.799, 5.882, 21.55], [0.844, 9.915, 14.621], [9.098, 4.13, 23.511], [6.166, 4.363, 17.819], [2.553, 5.876, 23.138], [6.657, 4.13, 23.561], [1.078, 9.378, 21.75], [2.498, 3.844, 19.338], [7.802, 5.878, 23.138], [2.552, 2.377, 23.137], [9.672, 2.539, 17.928], [7.802, 2.378, 23.138], [1.407, 4.127, 23.565], [3.848, 4.129, 23.506], [10.239, 4.034, 19.929], [8.044, 0.367, 18.977], [9.049, 2.38, 21.553], [10.681, 8.299, 13.457], [2.556, 1.2, 18.957], [3.849, 7.63, 23.509], [10.465, 7.627, 22.038], [5.216, 4.13, 22.033], [3.741, 3.877, 15.231], [9.926, 6.141, 17.647], [2.03, 5.775, 16.163], [3.628, 5.784, 19.453], [1.077, 5.877, 21.751], [7.784, 4.517, 19.144], [4.79, 7.369, 19.859], [1.762, 5.94, 11.605], [1.077, 2.377, 21.752], [4.147, 2.358, 19.417], [5.072, 4.233, 19.816], [10.403, 0.846, 19.919], [1.409, 7.627, 23.562], [2.554, 9.376, 23.136], [10.465, 4.127, 22.038], [9.247, 10.188, 9.647], [9.098, 7.629, 23.512], [9.098, 0.628, 23.51], [5.047, 0.644, 19.865], [9.387, 9.465, 19.463], [5.217, 0.63, 22.034], [9.708, 9.499, 16.004], [6.327, 9.38, 21.747], [6.733, 2.466, 18.494], [9.049, 5.881, 21.552], [4.197, 0.351, 16.518], [3.326, 9.35, 14.942], [4.324, 5.478, 17.348], [2.198, 6.996, 18.916], [2.992, 1.265, 14.267], [1.429, 2.377, 16.815], [3.669, 9.286, 18.972], [5.743, 8.916, 17.786], [2.157, 7.902, 13.382], [6.498, 0.632, 17.146], [8.787, 0.866, 15.947], [3.369, 6.488, 12.692], [1.344, 1.287, 12.64], [7.751, 4.76, 13.43], [9.421, 6.742, 13.183], [2.551, 8.6, 16.81], [8.5, 6.009, 15.554], [7.955, 8.627, 16.601], [7.95, 7.881, 19.13], [5.838, 3.582, 13.91], [8.381, 0.799, 13.813], [4.587, 2.789, 17.468]]}, "run_times": ["melt and quench of 2 cells with the learned potential PET-MAD, 64 runs (165 atoms): 2,073 to 5,273 s each on 4 vCPUs (AMD EPYC, Intel Xeon).", "r²SCAN relaxation, 128 runs (165 atoms): 131 to 2,076 s each on 16 vCPUs (AMD EPYC, Intel Xeon).", "HSE06 single point, 4 runs (165 atoms): 405 to 463 s each on 16 vCPUs (AMD EPYC)."]}